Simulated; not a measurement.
{"property": "adsorption energy", "adsorbate": "Si(OMe)4", "adsorbate_name": "tetramethoxysilane", "adsorbate_formula": "C4H12O4Si", "surface": "α-cristobalite SiO₂(101) with 4.9 single silanols per nm²", "series": ["Adsorption of the methoxysilanes on α-cristobalite SiO₂(101) with 4.9 single silanols per nm², changing the number of methoxy groups", "Adsorption of the compounds SiX4 on α-cristobalite SiO₂(101) with 4.9 single silanols per nm², changing the ligands", "Adsorption of the compounds M(OMe)4 on α-cristobalite SiO₂(101) with 4.9 single silanols per nm², changing the central atom M", "Adsorption of Si(OMe)4 on the metals, nitrides and oxides that meet in selective deposition, changing the surface"], "definition": "The energy of the slab with one adsorbate, less those of the relaxed clean slab and the free adsorbate, so that a negative one means binding. It has no zero-point, thermal or spin–orbit term.", "method": "Plane-wave PAW DFT, with a dipole correction and Gaussian smearing of 0.01 eV, extrapolated to none. r²SCAN+rVV10 relaxed the slabs at a cutoff of 570 eV with the Γ point. rev-vdW-DF2, RPBE-D3, HSE06-D3 and ωB97M-V are self-consistent single points on those structures, at 510 eV (570 for ωB97M-V). D3 is the dftd3 library's, with zero damping for RPBE and Becke–Johnson damping for HSE06. The free adsorbate is in a box, at Γ, relaxed from a conformer that the learned potential OrbMol chose. The DFT code's cutoffs are the middle of a smooth edge, and its single points have its search for lower electronic states. The slab's runs have no spin, and that with the adsorbate was tested for a magnetic state.", "slab": "The slab was cut from the bulk crystal, with two sheets of tetrahedra. Its lowest layers are held at the bulk's places, and their cut bonds are capped with H. Its top was annealed with the learned potential PET-MAD-S 1.6, and r²SCAN+rVV10 then chose among several forms. Its cell has 64 O, 32 Si and 16 H, and one adsorbate on one side, which is 0.61 per nm².", "search": "The learned potential PET-MAD with D3 and another learned potential proposed poses from 240 starts and 48 further moves. DFT took a few steps in 10 trials, and went on to relax 5. The search was for the whole molecule, and didn't look for its reactions, whose products may lie much lower. Starts were put in contact, so a barrier may lie between the gas and a structure here.", "known_errors": "Against 14 measured energies of small molecules on hydroxylated silica, r²SCAN+rVV10 failed our check. It missed them by 0.51 eV on average (95% of their mean), mostly binding too strongly, and changes between like cases by 0.30 eV (326%). The other methods' errors in the energies were 83% in rev-vdW-DF2, 78% in RPBE-D3, 101% in HSE06-D3 and 93% in ωB97M-V. All but one of those cases set a powder against the best site of a small patch of glass, which has deep hollows and strained Si. They leave out additions across a Si–O bond, by a rule made after the first results. On quartz, the one crystal, r²SCAN+rVV10's error was 5%. None of those adsorbates had Si. In 76 adsorptions of molecules on silicon and, less often, its oxide and nitride, mostly weak ones, the mean differences from our values corrected to CCSD(T) were 8% (0.05 eV) for r²SCAN+rVV10, 10% for rev-vdW-DF2, 12% for ωB97M-V, 15% for RPBE-D3 and 17% for HSE06-D3. In 70 random cases, two searches that were at least as thorough as this one differed by over 0.05 eV in five (by up to 1.2 eV, or about 50%), and in a sixth only one of them found a minimum with the molecule whole. So a lower structure is missed in a few per cent or more. In 25 cases, 1.3 to 2 times the area moved the energy by 0.02 eV on average (1%), and 0.19 at most. In 27 cases on nine crystalline faces, a slab half as thick again moved it by 0.01 eV on average (1%) and 0.08 at most, but on rutile TiO₂(110) the thickness moved it by up to 0.3 eV (12%).", "adsorption_energy_eV": {"r²SCAN+rVV10": -1.02, "rev-vdW-DF2": -0.91, "RPBE-D3": -0.88, "HSE06-D3": -1.04, "ωB97M-V": -1.03}, "agreement": "The 5 functionals agree on the sign. They span 0.16 eV, or 16% of r²SCAN+rVV10's value.", "log10_of_the_desorption_rate_per_s": {"about": "Only an estimate, which takes the binding energy for the barrier. Its prefactor of 1e16 per second is assumed, and could be off by two or three powers of ten. Each 0.1 eV of error in the energy is about another, and r²SCAN+rVV10 mostly binds too strongly, so the true rate is probably higher, and may lie outside the range. A reaction may come first.", "150 °C": {"r²SCAN+rVV10": 4, "range_over_the_functionals": [4, 6]}, "300 °C": {"r²SCAN+rVV10": 7, "range_over_the_functionals": [7, 8]}}, "in_r²SCAN+rVV10": {"geometry": {"about": "A bond here is a distance within 0.4 Å of the sum of two covalent radii, or 0.3 Å with H.", "binding": "No atom of it is within bonding distance of the surface. It accepts 2 hydrogen bonds.", "hydrogen_bonds_ang": [{"surface O–H···O": 1.75}, {"surface O–H···O": 1.76}], "height_of_its_lowest_O_over_the_outermost_O_ang": 0.96, "its_most_changed_bonds_free_and_adsorbed_ang": {"Si–O": [[1.623, 1.602], [1.623, 1.638], [1.623, 1.636], [1.623, 1.621]], "C–O": [[1.422, 1.44], [1.422, 1.433], [1.422, 1.431], [1.422, 1.42]]}, "largest_move_in_the_slab_but_for_H_ang": {"O": 0.36}, "shortest_distance_to_its_periodic_images_ang": 7.19}, "parts_of_the_energy_eV": {"straining_the_slab": 0.23, "straining_the_adsorbate": 0.15, "joining_the_two_in_those_shapes": -1.4}, "rVV10's_term_within_the_whole_eV": -0.42, "bader_charges_e": {"net_on_the_adsorbate's_atoms": 0.05, "at_its_closest_bonds_before_and_after": {"surface H (which had bonds to 1 O)": [0.62, 0.65], "adsorbate O (which had bonds to 1 C and 1 Si)": [-1.42, -1.41]}}, "dipole_of_the_free_adsorbate_debye": 0.0, "shift_of_the_vacuum_level_on_adsorption_eV": -0.79, "other_relaxed_structures": [{"binding": "No atom of it is within bonding distance of the surface. It accepts 3 hydrogen bonds.", "energy_from_the_same_zero_eV": -1.01}], "structure": {"about": "In Å, from the slab's nearest atom, with z along the outward normal.", "cell_ang": [[12.857, 0.0, 0.0], [-2.052, 12.692, 0.0], [0.0, 0.0, 29.0]], "adsorbate": ["Si -0.02 -2.46 1.43", "C 1.68 -0.51 2.19", "O 0.64 -0.96 1.32", "H 1.97 0.49 1.86", "H 1.32 -0.48 3.22", "H 2.55 -1.16 2.12", "C 0.91 -4.89 0.73", "O 1.08 -3.46 0.75", "H 1.28 -5.27 -0.22", "H 1.49 -5.34 1.54", "H -0.14 -5.16 0.83", "C -2.62 -1.86 1.00", "O -1.39 -2.47 0.60", "H -3.41 -2.28 0.39", "H -2.57 -0.78 0.83", "H -2.83 -2.06 2.06", "C 0.65 -3.39 3.90", "O -0.30 -2.88 2.97", "H 1.62 -3.57 3.43", "H 0.78 -2.67 4.71", "H 0.28 -4.33 4.31"], "nearest_atoms_of_the_slab": ["H 0.00 0.00 0.00", "H 2.48 -2.90 -0.15", "O 3.18 0.61 -0.36", "O -5.89 -2.48 -0.31", "O -2.41 -5.77 -0.39", "H 3.26 -0.35 -0.38", "O -0.40 0.48 -0.75", "O 3.19 -2.63 -0.78", "O 1.65 -3.84 -2.61", "O -4.54 -0.78 -1.73", "O -0.82 -4.09 -1.77", "O 2.87 -7.16 -1.72", "H -2.26 -6.73 -0.38", "O 0.29 -7.32 -2.19", "H -6.27 -3.37 -0.26", "O -3.42 -4.15 -2.17", "Si -5.79 -1.80 -1.78", "Si 3.15 -3.40 -2.21", "Si -2.12 -5.04 -1.82", "Si 1.61 -8.18 -1.82", "O 0.28 -1.68 -2.20", "O 3.99 -4.79 -2.19", "Si 0.16 -3.21 -2.70", "O -2.05 -0.65 -2.56", "O 1.27 -8.90 -0.39", "Si -0.53 -0.27 -2.18", "Si 3.90 -6.33 -2.66", "Si -3.52 -0.01 -2.71"]}}, "orbital_levels_from_the_vacuum_eV": {"about": "A thin slab's edges differ from a thick crystal's, and may be those of either face. An empty level within 1.2 eV of the vacuum is left out.", "r²SCAN+rVV10": {"clean_slab_over_the_whole_zone": {"highest_filled": -8.31, "lowest_empty": -1.59}, "free_adsorbate": {"highest_filled": -6.87}, "with_the_adsorbate_on_the_mesh": {"highest_filled": -7.03, "shares_of_those_on_the_adsorbate": [0.98]}}, "HSE06": {"clean_slab_over_the_whole_zone": {"highest_filled": -9.17, "lowest_empty": -1.4}, "free_adsorbate": {"highest_filled": -7.76}, "with_the_adsorbate_on_the_mesh": {"highest_filled": -7.89, "shares_of_those_on_the_adsorbate": [0.98]}}}, "runs_below": "They are those on the slab with its adsorbate, and any that ran out of memory. The references' had like inputs, and are left out with their warnings. The first steps were stopped after six on purpose, which the DFT code can call a failure.", "run_times": ["relaxations with a learned potential, and not DFT (133 atoms): 48 s on one shared H100.", "search for poses with the learned potential PET-MAD-S 1.6.0 and D3 (133 atoms): 1,332 s on 16 vCPUs (Intel Xeon).", "r²SCAN+rVV10 first steps from several poses in the DFT code, 3 runs (133 atoms): 149 to 548 s each on 8 vCPUs (AMD EPYC, Intel Xeon).", "r²SCAN+rVV10 relaxation, 5 runs (133 atoms): 147 to 405 s each on 8 vCPUs (AMD EPYC).", "r²SCAN+rVV10 single point, 2 runs (133 atoms): 93 to 154 s each on 8 vCPUs (AMD EPYC).", "rev-vdW-DF2 and RPBE single points (133 atoms): 118 s on 8 vCPUs (Intel Xeon).", "HSE06 single point (133 atoms): 17 s on one H200.", "ωB97M-V single point (133 atoms): 23 s on one H200."]}